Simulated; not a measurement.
{"formula": "Hf5Fe4Ru", "space_group": "P4/mmm", "property": "magnetocrystalline anisotropy and orbital moments", "method": {"name": "r²SCAN with spin–orbit coupling, in the projected form, by second variation, summed by tetrahedra", "program": "dft", "known_error": "On 20 ferromagnetic metals in our tests, given their measured structures and orders, it had the measured easy direction for 16 and the anisotropy constant within a factor of two for 10, but another order can reverse its sign. r²SCAN has no unique form for spins that can tilt. On 60 random magnets with small cells, in the DFT code but with smearing, older PAW data and coarser k-meshes, the spin–orbit part in its multicollinear form, which we trust less, differed from the projected form's by a median of 21%, and had the other sign for 6. In the projected form, second variation came within 10% of self-consistent runs for 56 of the 58 of those that had both."}, "notes": ["With so heavy an element, second variation can be a third off a self-consistent result.", "The anisotropy is for 0 K, and includes the dipolar energy. We haven't tested the orbital moments against measurements.", "The remaining notes are on the crystal's structure and ground state.", "r²SCAN puts the magnetic metals Cr, Fe and Co too low in energy beside many of their compounds, so one that has been made can seem unstable, most of all where that element is among its competing phases.", "r²SCAN can give a metal moments that are too large, or that the real one lacks, and can choose the wrong order."], "values": {"anisotropy_constant_MJ_per_m3": -0.85, "anisotropy_energy_meV_per_magnetic_atom": -0.21, "easy_plane_at_right_angles_to": "c", "direction_is_clear_of_the_k_point_error": true, "orbital_moments_μB": {"spins along c": {"Hf3": -0.013, "Fe1": 0.012, "Fe2": 0.01}, "spins along a": {"Hf3": -0.012, "Fe1": 0.007, "Fe2": 0.008}}}, "structure": {"cell": {"a": 3.169, "c": 15.673}, "sites": [["Hf", "1a", 0, 0, 0], ["Hf", "2g", 0, 0, 0.1977], ["Hf", "2g", 0, 0, 0.3954], ["Fe", "2h", 0.5, 0.5, 0.0992], ["Fe", "2h", 0.5, 0.5, 0.2975], ["Ru", "1d", 0.5, 0.5, 0.5]], "relaxed_in": "r²SCAN", "starting_structure": "a calculated one from the Alexandria database"}, "ground_state": {"method": "r²SCAN", "program": "dft", "energy_above_hull_meV_per_atom": 52, "magnetic_order": "antiferromagnetic"}, "notes_on_the_results": {"notes": ["In the calculated order, spins are opposed in all of the Fe1–Fe1 pairs at 3.11 Å and in all of the Fe1–Fe2 pairs at 3.11 Å. An element's sites are numbered as they come in the structure. The real crystal's pattern can be another.", "Spin–orbit coupling is added to the collinear state by second variation. In r²SCAN the spin moments within atomic spheres are Hf3 ±0.13, Fe1 ±1.14, Fe2 ±1.05 μB.", "The spins lie in the plane at right angles to c. Along c they cost 0.209 meV per magnetic atom more, so K = −0.85 MJ/m³, to within about 0.13 from the k-points and how they are summed.", "In meV per magnetic atom, the energy along a less that along c is made of −0.141 from spin–orbit coupling in second variation with smearing, −0.061 from removing the smearing and −0.007 from the dipolar fields between the atoms (without a sample's shape). Half the change in each element's spin–orbit energy is Hf −0.262, Fe +0.111, Ru +0.038. That splits what two elements cause together equally between them, and would add up to the first part if second order were exact.", "Orbital moments are means over a site's atoms, projected on orthogonalised (Löwdin) atomic orbitals, in second variation, and positive where parallel to the atom's spin.", "The dipolar part is summed over the spin density of the run without spin–orbit coupling. It leaves out each atom's field on itself, taking an atom to be all the points that lie nearest to it. With touching spheres as the atoms, it would be −0.006 meV per magnetic atom, in place of −0.007.", "In its projected form, r²SCAN sees the spin density only along the direction that is being tested, so a tilt of the spins away from that direction has no exchange field.", "The finest k-mesh has 7,776 points. The directions' energies are summed on it by tetrahedra, which have no smearing but converge more slowly with the k-mesh. The density, the spin and orbital moments and the elements' shares have a Gaussian smearing of 0.1 eV. The PAW data and the cutoff, of 561 eV, are the defaults of the DFT code."]}, "run_times": {"this_property": ["r²SCAN single point (10 atoms, 288 k-points, spin-polarised): 41 s on 8 vCPUs (Intel Xeon).", "NumPy and SciPy, dipolar sum over the spin density: 4 s on 8 vCPUs (Intel Xeon).", "r²SCAN single point with force-theorem magnetic anisotropy, continued from the converged state, 2 runs (10 atoms, 288 k-points, spin-polarised): 4.5 min (2,304-point k-mesh for the non-self-consistent bands) and 12 min (7,776-point k-mesh for the non-self-consistent bands) on 8 vCPUs (Intel Xeon).", "Together these used 2.2 vCPU-hours."]}}